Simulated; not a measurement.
{"formula": "SnP2S6", "space_group": "R3", "property": "relaxed structure and ground state", "method": {"name": "HSEsol", "program": "dft", "in_general": "The crystal is relaxed with density functional theory in a plane-wave PAW code, using HSEsol, a hybrid of PBEsol with a quarter of exact exchange at short range, with spin. DFT starts from a learned potential's guess (PET-MAD or PET-OMat) where that lies near the starting structure, and from the starting structure too where the guess goes far. A few collinear magnetic orders are tried wherever a moment survives, and the relaxation keeps the starting symmetry unless such an order lowers it. All this is at 0 K, for perfectly ordered crystals, without zero-point energy, spin–orbit coupling, a Hubbard U or long-range dispersion forces. Here r²SCAN relaxes each crystal first and searches its magnetic orders. HSEsol then relaxes it again on a coarser k-mesh, and its energy is corrected to the usual mesh by the change that r²SCAN shows between the two. In HSE06, where we tested it, that leaves an error of about 2 meV per atom in an insulator, and up to 20 in a metal. Where both functionals give a crystal no moments and a gap of over 0.15 eV, and r²SCAN shows that the coarser mesh displaces its structure, that is corrected in the same way.", "caveats": ["HSEsol keeps HSE06's screening length, which HSE06's authors chose partly by its agreement with 13 solids' measured band gaps, and this crystal may have been among them."]}, "structure": {"cell": {"a": 5.986, "c": 20.15}, "sites": [["Sn", "3a", 0, 0, 0], ["P", "3a", 0, 0, 0.2785], ["P", "3a", 0, 0, 0.3874], ["S", "9b", 0.0148, 0.3368, 0.0814], ["S", "9b", 0.0155, 0.6798, 0.9182]], "relaxed_in": "HSEsol", "starting_structure": "a calculated one from the Materials Project", "before_relaxation": {"space_group": "R3", "cell": {"a": 6.059, "c": 20.255}, "sites": [["Sn", "3a", 0, 0, 0], ["P", "3a", 0, 0, 0.2782], ["P", "3a", 0, 0, 0.3877], ["S", "9b", 0.0183, 0.3397, 0.0816], ["S", "9b", 0.0191, 0.6808, 0.9179]]}}, "values": {"volume_Å3_per_atom": 23.16, "density_g_per_cm3": 2.97, "formation_energy_eV_per_atom": -0.344, "band_gap_eV": 2.23, "least_direct_gap_eV": 2.46, "magnetic_order": "none"}, "notes_on_the_results": {"notes": ["Relaxed SnP₂S₆: space group R3, 9 atoms in the primitive cell, 23.16 Å³ per atom, 2.97 g/cm³", "Neighbours: Sn has 6 S (3 at 2.56 and 3 at 2.57 Å) [SnS₆ octahedron, angles 83 to 99°]. P1 has 3 S at 2.02 Å and 1 P at 2.20 Å. P2 has 3 S at 2.02 Å and 1 P at 2.20 Å. S1 has 1 P at 2.02 Å and 1 Sn at 2.57 Å (P–S–Sn 104°). S2 has 1 P at 2.02 Å and 1 Sn at 2.56 Å (P–S–Sn 104°).", "The strongest bonds, judged by their lengths, form layers, and the shortest contact between those is S–S at 3.95 Å.", "Formation energy: −0.344 eV per atom, from grey Sn (space group Fd-3m), black P (space group Cmce; measured enthalpies usually start from red P or else from white P, which lies higher) and orthorhombic S₈ (space group Fddd).", "Magnetism: no moments.", "r²SCAN had relaxed the crystal to 23.98 Å³ per atom.", "Band gap (HSEsol): 2.23 eV, indirect, from a point near k = (0.33, 0.34, 0.56) to Γ. The least direct gap is 2.46 eV, at a point near k = (0.35, 0.31, 0.02). On this structure r²SCAN's gap is 1.72 eV, and its least direct gap is 1.90 eV. Here k is in the reciprocal axes of the conventional cell."]}, "run_times": {"this_calculation": ["r²SCAN single point, 3 runs (9 atoms): from 3 s (25 k-points) to 8 s (50 k-points, spin-polarised) on 4 vCPUs, summing to 17 s.", "r²SCAN relaxation (9 atoms, 50 k-points, 8 steps): 22 s on 4 vCPUs (Intel Xeon).", "r²SCAN relaxation (9 atoms, 196 k-points, 2 steps): 10 s on 16 vCPUs (Intel Xeon).", "HSEsol relaxation (9 atoms, 25 k-points, 8 steps): 2.2 min on 16 vCPUs (AMD EPYC).", "r²SCAN single point with band energies, 3 runs (9 atoms, 4×4×4 k-mesh): from 6 s (bands at 33 k-points) to 8 s (bands at 64 k-points) on 4 vCPUs (AMD EPYC), summing to 20 s.", "HSEsol single point with band energies (9 atoms, 4×4×4 k-mesh, bands at 4 k-points): 43 s on 16 vCPUs (AMD EPYC).", "Together these used 53 vCPU-minutes."]}}